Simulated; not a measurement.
{"series": "the dangling bonds of one stack, in a stack of Si₄O₅N₂ on Si(001)", "what_changes": "its site", "about": "These values are gathered from the members' own records, and the series may have further members that aren't given here. A pair of members is compared in the methods that have both. The methods disagree on it if two put it in opposite orders, each by more than any stated margin, and it's otherwise too close to tell if one is within that margin. Signs are counted likewise. A percentage is null where the mean size is within the margin. Agreement between methods doesn't show that they're right.", "quantities": [{"quantity": "the level 0/−1, in eV over the valence edge of Si", "methods_and_checks": ["Plane-wave PAW DFT, with waves that fade out about a cutoff of 510 eV and end at 561, the one k-point (¼, ¼, ¼) and 0.01 eV of Gaussian smearing. The meta-GGA r²SCAN and the screened hybrid HSE06 each relaxed all the atoms, at a fixed lattice. Each cell is a periodic stack of 200 to 350 atoms or so, and a charge's images are corrected for in a model of layered dielectrics. Each charge has the lowest form that a search found near that site with the charge kept at the defect. Where a level lies outside the stack's gap, one of its charges is only metastable, and may lie several eV over a form that gives its carrier to the bands. A layer's band edges are calculated apart, in the same functional on a k-mesh, and lined up by the potential at its inner atoms. They are the bulk material's, and lack a thin layer's confinement, though a monolayer's are those of the lone sheet. A crystal's have r²SCAN's shift from spin–orbit coupling, which nothing else has, and a glass's lie in the tails of its bands. Against 10 measured levels of dangling bonds at Si and SiC under SiO₂, HSE06 was 0.58 eV off on average (28% of the gap). That failed our check, as it did no better between like cases than predicting no change. On Si its +1/0 levels were on average 0.31 eV too low (28%), and its 0/−1 levels 0.13 eV too high (12%). On SiC those of a C adatom over a second-layer C, which may not be the measured centre, were 2.01 eV too high (62%). Against 46 measured levels of main-group defects in bulk crystals, placed in the middle of such stacks' channels, HSE06 gave a value for 43, and was 0.13 eV off on average (7% of the gap). That missed our marks, but beat predicting no change between like cases. Against 24 measured levels of transition metals placed likewise, HSE06 was 0.18 eV off on average (13% of the gap). That passed our check. Against 9 measured levels in insulators, which are less surely assigned, HSE06 gave a value for 7, and was 0.54 eV off on average (8% of the insulator's calculated gap), mostly too low. That missed our marks, but beat predicting no change between like cases. Against 36 measured valence offsets at insulators, HSE06 was 0.73 eV off on average (36% of their size), mostly too low. That missed our marks, but beat predicting no change between like cases. HSE06's isotropic hyperfine couplings were a median of 22% from 9 measured ones. That missed our marks, but beat predicting no change between like cases."], "members": [{"member": "a dangling bond on N, backed by two Si, 3.7 Å into the amorphous Si₄O₅N₂ from interface 2, Si(001) under Si₄O₅N₂ (at H146)", "HSE06": -0.05, "HISS": 0.26, "TASK": -0.59}, {"member": "a dangling bond on N, backed by two Si, 4.5 Å into the amorphous Si₄O₅N₂ from interface 2, Si(001) under Si₄O₅N₂ (at H144)", "HSE06": -0.35, "HISS": -0.05, "TASK": -0.77}, {"member": "a dangling bond on Si, backed by three Si (a centre of the Pb family), 0.9 Å into the Si from interface 1, Si(001) under Si₄O₅N₂ (at H119)", "HSE06": 1.08, "HISS": 1.42, "TASK": 0.94, "r²SCAN": 0.83}, {"member": "a dangling bond on Si, backed by three Si (a model of the Pb1 centre), 1.1 Å into the Si from interface 2, Si(001) under Si₄O₅N₂ (at H122)", "HSE06": 1.13, "HISS": 1.47, "TASK": 0.98, "r²SCAN": 0.88}, {"member": "a dangling bond on Si, backed by two N and one O, 1.9 Å into the amorphous Si₄O₅N₂ from interface 1, Si(001) under Si₄O₅N₂ (at H150)", "HSE06": 1.59, "HISS": 1.98, "TASK": 1.59, "r²SCAN": 1.36}, {"member": "a dangling bond on Si, backed by two N and one O, 4.1 Å into the amorphous Si₄O₅N₂ from interface 1, Si(001) under Si₄O₅N₂ (at H148)", "HSE06": 1.31, "HISS": 1.68, "TASK": 1.19, "r²SCAN": 1.07}], "agreement": {"margin": 0.05, "HISS against HSE06": {"on_each_member's_sign": {"agree": 4, "disagree": 0, "too_close_to_tell": 2}, "on_each_pair's_order": {"agree": 14, "disagree": 0, "too_close_to_tell": 1}, "mean_difference": 0.342, "mean_absolute_difference_as_percent_of_the_mean_size": 37.2, "mean_absolute_difference_in_changes_between_members_as_percent_of_their_mean_size": 4.6}, "TASK against HSE06": {"on_each_member's_sign": {"agree": 5, "disagree": 0, "too_close_to_tell": 1}, "on_each_pair's_order": {"agree": 14, "disagree": 0, "too_close_to_tell": 1}, "mean_difference": -0.228, "mean_absolute_difference_as_percent_of_the_mean_size": 24.9, "mean_absolute_difference_in_changes_between_members_as_percent_of_their_mean_size": 26.1}, "r²SCAN against HSE06": {"on_each_member's_sign": {"agree": 4, "disagree": 0}, "on_each_pair's_order": {"agree": 5, "disagree": 0, "too_close_to_tell": 1}, "mean_difference": -0.242, "mean_absolute_difference_as_percent_of_the_mean_size": 19.0, "mean_absolute_difference_in_changes_between_members_as_percent_of_their_mean_size": 4.1}}}, {"quantity": "the formation energy of charge 0, in eV, from the site with its H, with atoms exchanged with their elements", "methods_and_checks": ["Plane-wave PAW DFT, with waves that fade out about a cutoff of 510 eV and end at 561, the one k-point (¼, ¼, ¼) and 0.01 eV of Gaussian smearing. The meta-GGA r²SCAN and the screened hybrid HSE06 each relaxed all the atoms, at a fixed lattice. Each cell is a periodic stack of 200 to 350 atoms or so, and a charge's images are corrected for in a model of layered dielectrics. Each charge has the lowest form that a search found near that site with the charge kept at the defect. Where a level lies outside the stack's gap, one of its charges is only metastable, and may lie several eV over a form that gives its carrier to the bands. A layer's band edges are calculated apart, in the same functional on a k-mesh, and lined up by the potential at its inner atoms. They are the bulk material's, and lack a thin layer's confinement, though a monolayer's are those of the lone sheet. A crystal's have r²SCAN's shift from spin–orbit coupling, which nothing else has, and a glass's lie in the tails of its bands. Against 10 measured levels of dangling bonds at Si and SiC under SiO₂, HSE06 was 0.58 eV off on average (28% of the gap). That failed our check, as it did no better between like cases than predicting no change. On Si its +1/0 levels were on average 0.31 eV too low (28%), and its 0/−1 levels 0.13 eV too high (12%). On SiC those of a C adatom over a second-layer C, which may not be the measured centre, were 2.01 eV too high (62%). Against 46 measured levels of main-group defects in bulk crystals, placed in the middle of such stacks' channels, HSE06 gave a value for 43, and was 0.13 eV off on average (7% of the gap). That missed our marks, but beat predicting no change between like cases. Against 24 measured levels of transition metals placed likewise, HSE06 was 0.18 eV off on average (13% of the gap). That passed our check. Against 9 measured levels in insulators, which are less surely assigned, HSE06 gave a value for 7, and was 0.54 eV off on average (8% of the insulator's calculated gap), mostly too low. That missed our marks, but beat predicting no change between like cases. Against 36 measured valence offsets at insulators, HSE06 was 0.73 eV off on average (36% of their size), mostly too low. That missed our marks, but beat predicting no change between like cases. HSE06's isotropic hyperfine couplings were a median of 22% from 9 measured ones. That missed our marks, but beat predicting no change between like cases."], "members": [{"member": "a dangling bond on N, backed by two Si, 3.7 Å into the amorphous Si₄O₅N₂ from interface 2, Si(001) under Si₄O₅N₂ (at H146)", "HSE06": 2.88, "HISS": 2.93}, {"member": "a dangling bond on N, backed by two Si, 4.5 Å into the amorphous Si₄O₅N₂ from interface 2, Si(001) under Si₄O₅N₂ (at H144)", "HSE06": 2.76, "HISS": 2.79}, {"member": "a dangling bond on Si, backed by three Si (a centre of the Pb family), 0.9 Å into the Si from interface 1, Si(001) under Si₄O₅N₂ (at H119)", "HSE06": 0.93, "HISS": 0.97, "r²SCAN": 0.87}, {"member": "a dangling bond on Si, backed by three Si (a model of the Pb1 centre), 1.1 Å into the Si from interface 2, Si(001) under Si₄O₅N₂ (at H122)", "HSE06": 1.06, "HISS": 1.14, "r²SCAN": 1.01}, {"member": "a dangling bond on Si, backed by two N and one O, 1.9 Å into the amorphous Si₄O₅N₂ from interface 1, Si(001) under Si₄O₅N₂ (at H150)", "HSE06": 1.82, "HISS": 1.91, "r²SCAN": 1.77}, {"member": "a dangling bond on Si, backed by two N and one O, 4.1 Å into the amorphous Si₄O₅N₂ from interface 1, Si(001) under Si₄O₅N₂ (at H148)", "HSE06": 0.7, "HISS": 0.77, "r²SCAN": 0.63}], "agreement": {"margin": 0.05, "all methods": {"on_each_member's_sign": {"agree": 6, "disagree": 0}, "on_each_pair's_order": {"agree": 15, "disagree": 0}}, "HISS against HSE06": {"on_each_member's_sign": {"agree": 6, "disagree": 0}, "on_each_pair's_order": {"agree": 15, "disagree": 0}, "mean_difference": 0.06, "mean_absolute_difference_as_percent_of_the_mean_size": 3.5, "mean_absolute_difference_in_changes_between_members_as_percent_of_their_mean_size": 2.6}, "r²SCAN against HSE06": {"on_each_member's_sign": {"agree": 4, "disagree": 0}, "on_each_pair's_order": {"agree": 6, "disagree": 0}, "mean_difference": -0.0575, "mean_absolute_difference_as_percent_of_the_mean_size": 5.1, "mean_absolute_difference_in_changes_between_members_as_percent_of_their_mean_size": 2.0}}}, {"quantity": "the formation energy of charge −1, in eV, from the site with its H, with atoms exchanged with their elements and the Fermi level at the valence edge of Si", "methods_and_checks": ["Plane-wave PAW DFT, with waves that fade out about a cutoff of 510 eV and end at 561, the one k-point (¼, ¼, ¼) and 0.01 eV of Gaussian smearing. The meta-GGA r²SCAN and the screened hybrid HSE06 each relaxed all the atoms, at a fixed lattice. Each cell is a periodic stack of 200 to 350 atoms or so, and a charge's images are corrected for in a model of layered dielectrics. Each charge has the lowest form that a search found near that site with the charge kept at the defect. Where a level lies outside the stack's gap, one of its charges is only metastable, and may lie several eV over a form that gives its carrier to the bands. A layer's band edges are calculated apart, in the same functional on a k-mesh, and lined up by the potential at its inner atoms. They are the bulk material's, and lack a thin layer's confinement, though a monolayer's are those of the lone sheet. A crystal's have r²SCAN's shift from spin–orbit coupling, which nothing else has, and a glass's lie in the tails of its bands. Against 10 measured levels of dangling bonds at Si and SiC under SiO₂, HSE06 was 0.58 eV off on average (28% of the gap). That failed our check, as it did no better between like cases than predicting no change. On Si its +1/0 levels were on average 0.31 eV too low (28%), and its 0/−1 levels 0.13 eV too high (12%). On SiC those of a C adatom over a second-layer C, which may not be the measured centre, were 2.01 eV too high (62%). Against 46 measured levels of main-group defects in bulk crystals, placed in the middle of such stacks' channels, HSE06 gave a value for 43, and was 0.13 eV off on average (7% of the gap). That missed our marks, but beat predicting no change between like cases. Against 24 measured levels of transition metals placed likewise, HSE06 was 0.18 eV off on average (13% of the gap). That passed our check. Against 9 measured levels in insulators, which are less surely assigned, HSE06 gave a value for 7, and was 0.54 eV off on average (8% of the insulator's calculated gap), mostly too low. That missed our marks, but beat predicting no change between like cases. Against 36 measured valence offsets at insulators, HSE06 was 0.73 eV off on average (36% of their size), mostly too low. That missed our marks, but beat predicting no change between like cases. HSE06's isotropic hyperfine couplings were a median of 22% from 9 measured ones. That missed our marks, but beat predicting no change between like cases."], "members": [{"member": "a dangling bond on N, backed by two Si, 3.7 Å into the amorphous Si₄O₅N₂ from interface 2, Si(001) under Si₄O₅N₂ (at H146)", "HSE06": 2.84, "HISS": 3.19, "r²SCAN": 2.45}, {"member": "a dangling bond on N, backed by two Si, 4.5 Å into the amorphous Si₄O₅N₂ from interface 2, Si(001) under Si₄O₅N₂ (at H144)", "HSE06": 2.42, "HISS": 2.74, "r²SCAN": 2.02}, {"member": "a dangling bond on Si, backed by three Si (a centre of the Pb family), 0.9 Å into the Si from interface 1, Si(001) under Si₄O₅N₂ (at H119)", "HSE06": 2.01, "HISS": 2.39, "r²SCAN": 1.7}, {"member": "a dangling bond on Si, backed by three Si (a model of the Pb1 centre), 1.1 Å into the Si from interface 2, Si(001) under Si₄O₅N₂ (at H122)", "HSE06": 2.19, "HISS": 2.61, "r²SCAN": 1.89}, {"member": "a dangling bond on Si, backed by two N and one O, 1.9 Å into the amorphous Si₄O₅N₂ from interface 1, Si(001) under Si₄O₅N₂ (at H150)", "HSE06": 3.42, "HISS": 3.89, "r²SCAN": 3.13}, {"member": "a dangling bond on Si, backed by two N and one O, 4.1 Å into the amorphous Si₄O₅N₂ from interface 1, Si(001) under Si₄O₅N₂ (at H148)", "HSE06": 2.01, "HISS": 2.44, "r²SCAN": 1.69}], "agreement": {"margin": 0.05, "all methods": {"on_each_member's_sign": {"agree": 6, "disagree": 0}, "on_each_pair's_order": {"agree": 14, "disagree": 0, "too_close_to_tell": 1}}, "HISS against HSE06": {"on_each_member's_sign": {"agree": 6, "disagree": 0}, "on_each_pair's_order": {"agree": 14, "disagree": 0, "too_close_to_tell": 1}, "mean_difference": 0.395, "mean_absolute_difference_as_percent_of_the_mean_size": 15.9, "mean_absolute_difference_in_changes_between_members_as_percent_of_their_mean_size": 10.5}, "r²SCAN against HSE06": {"on_each_member's_sign": {"agree": 6, "disagree": 0}, "on_each_pair's_order": {"agree": 14, "disagree": 0, "too_close_to_tell": 1}, "mean_difference": -0.335, "mean_absolute_difference_as_percent_of_the_mean_size": 13.5, "mean_absolute_difference_in_changes_between_members_as_percent_of_their_mean_size": 8.5}}}, {"quantity": "the level +1/0, in eV over the valence edge of Si", "methods_and_checks": ["Plane-wave PAW DFT, with waves that fade out about a cutoff of 510 eV and end at 561, the one k-point (¼, ¼, ¼) and 0.01 eV of Gaussian smearing. The meta-GGA r²SCAN and the screened hybrid HSE06 each relaxed all the atoms, at a fixed lattice. Each cell is a periodic stack of 200 to 350 atoms or so, and a charge's images are corrected for in a model of layered dielectrics. Each charge has the lowest form that a search found near that site with the charge kept at the defect. Where a level lies outside the stack's gap, one of its charges is only metastable, and may lie several eV over a form that gives its carrier to the bands. A layer's band edges are calculated apart, in the same functional on a k-mesh, and lined up by the potential at its inner atoms. They are the bulk material's, and lack a thin layer's confinement, though a monolayer's are those of the lone sheet. A crystal's have r²SCAN's shift from spin–orbit coupling, which nothing else has, and a glass's lie in the tails of its bands. Against 10 measured levels of dangling bonds at Si and SiC under SiO₂, HSE06 was 0.58 eV off on average (28% of the gap). That failed our check, as it did no better between like cases than predicting no change. On Si its +1/0 levels were on average 0.31 eV too low (28%), and its 0/−1 levels 0.13 eV too high (12%). On SiC those of a C adatom over a second-layer C, which may not be the measured centre, were 2.01 eV too high (62%). Against 46 measured levels of main-group defects in bulk crystals, placed in the middle of such stacks' channels, HSE06 gave a value for 43, and was 0.13 eV off on average (7% of the gap). That missed our marks, but beat predicting no change between like cases. Against 24 measured levels of transition metals placed likewise, HSE06 was 0.18 eV off on average (13% of the gap). That passed our check. Against 9 measured levels in insulators, which are less surely assigned, HSE06 gave a value for 7, and was 0.54 eV off on average (8% of the insulator's calculated gap), mostly too low. That missed our marks, but beat predicting no change between like cases. Against 36 measured valence offsets at insulators, HSE06 was 0.73 eV off on average (36% of their size), mostly too low. That missed our marks, but beat predicting no change between like cases. HSE06's isotropic hyperfine couplings were a median of 22% from 9 measured ones. That missed our marks, but beat predicting no change between like cases."], "members": [{"member": "a dangling bond on Si, backed by three Si (a centre of the Pb family), 0.9 Å into the Si from interface 1, Si(001) under Si₄O₅N₂ (at H119)", "HSE06": -0.16, "HISS": -0.07, "TASK": -0.35}, {"member": "a dangling bond on Si, backed by three Si (a model of the Pb1 centre), 1.1 Å into the Si from interface 2, Si(001) under Si₄O₅N₂ (at H122)", "HSE06": 0.13, "HISS": 0.22, "TASK": -0.18, "r²SCAN": -0.15}, {"member": "a dangling bond on Si, backed by two N and one O, 1.9 Å into the amorphous Si₄O₅N₂ from interface 1, Si(001) under Si₄O₅N₂ (at H150)", "HSE06": 1.13, "HISS": 1.29, "TASK": 0.68, "r²SCAN": 0.69}, {"member": "a dangling bond on Si, backed by two N and one O, 4.1 Å into the amorphous Si₄O₅N₂ from interface 1, Si(001) under Si₄O₅N₂ (at H148)", "HSE06": -0.12, "HISS": 0.05, "TASK": -0.55, "r²SCAN": -0.46}], "agreement": {"margin": 0.05, "HISS against HSE06": {"on_each_member's_sign": {"agree": 3, "disagree": 0, "too_close_to_tell": 1}, "on_each_pair's_order": {"agree": 5, "disagree": 0, "too_close_to_tell": 1}, "mean_difference": 0.128, "mean_absolute_difference_as_percent_of_the_mean_size": 33.1, "mean_absolute_difference_in_changes_between_members_as_percent_of_their_mean_size": 7.5}, "TASK against HSE06": {"on_each_member's_sign": {"agree": 3, "disagree": 1}, "on_each_pair's_order": {"agree": 5, "disagree": 0, "too_close_to_tell": 1}, "mean_difference": -0.345, "mean_absolute_difference_as_percent_of_the_mean_size": 89.6, "mean_absolute_difference_in_changes_between_members_as_percent_of_their_mean_size": 21.8}, "r²SCAN against HSE06": {"on_each_member's_sign": {"agree": 2, "disagree": 1}, "on_each_pair's_order": {"agree": 3, "disagree": 0}, "mean_difference": -0.353, "mean_absolute_difference_as_percent_of_the_mean_size": 76.8, "mean_absolute_difference_in_changes_between_members_as_percent_of_their_mean_size": 12.8}}}, {"quantity": "the formation energy of charge +1, in eV, from the site with its H, with atoms exchanged with their elements and the Fermi level at the valence edge of Si", "methods_and_checks": ["Plane-wave PAW DFT, with waves that fade out about a cutoff of 510 eV and end at 561, the one k-point (¼, ¼, ¼) and 0.01 eV of Gaussian smearing. The meta-GGA r²SCAN and the screened hybrid HSE06 each relaxed all the atoms, at a fixed lattice. Each cell is a periodic stack of 200 to 350 atoms or so, and a charge's images are corrected for in a model of layered dielectrics. Each charge has the lowest form that a search found near that site with the charge kept at the defect. Where a level lies outside the stack's gap, one of its charges is only metastable, and may lie several eV over a form that gives its carrier to the bands. A layer's band edges are calculated apart, in the same functional on a k-mesh, and lined up by the potential at its inner atoms. They are the bulk material's, and lack a thin layer's confinement, though a monolayer's are those of the lone sheet. A crystal's have r²SCAN's shift from spin–orbit coupling, which nothing else has, and a glass's lie in the tails of its bands. Against 10 measured levels of dangling bonds at Si and SiC under SiO₂, HSE06 was 0.58 eV off on average (28% of the gap). That failed our check, as it did no better between like cases than predicting no change. On Si its +1/0 levels were on average 0.31 eV too low (28%), and its 0/−1 levels 0.13 eV too high (12%). On SiC those of a C adatom over a second-layer C, which may not be the measured centre, were 2.01 eV too high (62%). Against 46 measured levels of main-group defects in bulk crystals, placed in the middle of such stacks' channels, HSE06 gave a value for 43, and was 0.13 eV off on average (7% of the gap). That missed our marks, but beat predicting no change between like cases. Against 24 measured levels of transition metals placed likewise, HSE06 was 0.18 eV off on average (13% of the gap). That passed our check. Against 9 measured levels in insulators, which are less surely assigned, HSE06 gave a value for 7, and was 0.54 eV off on average (8% of the insulator's calculated gap), mostly too low. That missed our marks, but beat predicting no change between like cases. Against 36 measured valence offsets at insulators, HSE06 was 0.73 eV off on average (36% of their size), mostly too low. That missed our marks, but beat predicting no change between like cases. HSE06's isotropic hyperfine couplings were a median of 22% from 9 measured ones. That missed our marks, but beat predicting no change between like cases."], "members": [{"member": "a dangling bond on Si, backed by three Si (a centre of the Pb family), 0.9 Å into the Si from interface 1, Si(001) under Si₄O₅N₂ (at H119)", "HSE06": 1.09, "HISS": 1.03}, {"member": "a dangling bond on Si, backed by three Si (a model of the Pb1 centre), 1.1 Å into the Si from interface 2, Si(001) under Si₄O₅N₂ (at H122)", "HSE06": 0.94, "HISS": 0.92, "r²SCAN": 1.16}, {"member": "a dangling bond on Si, backed by two N and one O, 1.9 Å into the amorphous Si₄O₅N₂ from interface 1, Si(001) under Si₄O₅N₂ (at H150)", "HSE06": 0.69, "HISS": 0.62, "r²SCAN": 1.08}, {"member": "a dangling bond on Si, backed by two N and one O, 4.1 Å into the amorphous Si₄O₅N₂ from interface 1, Si(001) under Si₄O₅N₂ (at H148)", "HSE06": 0.81, "HISS": 0.71, "r²SCAN": 1.09}], "agreement": {"margin": 0.05, "all methods": {"on_each_member's_sign": {"agree": 4, "disagree": 0}, "on_each_pair's_order": {"agree": 5, "disagree": 0, "too_close_to_tell": 1}}, "HISS against HSE06": {"on_each_member's_sign": {"agree": 4, "disagree": 0}, "on_each_pair's_order": {"agree": 6, "disagree": 0}, "mean_difference": -0.0625, "mean_absolute_difference_as_percent_of_the_mean_size": 7.1, "mean_absolute_difference_in_changes_between_members_as_percent_of_their_mean_size": 18.8}, "r²SCAN against HSE06": {"on_each_member's_sign": {"agree": 3, "disagree": 0}, "on_each_pair's_order": {"agree": 2, "disagree": 0, "too_close_to_tell": 1}, "mean_difference": 0.297, "mean_absolute_difference_as_percent_of_the_mean_size": 36.5, "mean_absolute_difference_in_changes_between_members_as_percent_of_their_mean_size": 68.0}}}]}